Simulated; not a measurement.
{"formula": "Mo9Se11", "space_group": "P6_3/m", "property": "electric field gradients and quadrupole couplings", "method": {"name": "r²SCAN", "program": "dft", "known_error": "In our tests on 74 crystals, 83 quadrupole couplings of various elements lay typically 10% from the measured ones, and within 25% four times in five, though small ones can be far off."}, "notes": ["The gradients are for atoms at rest. Vzz is the tensor's principal value of largest size. A coupling is the size of eQVzz/h, for the isotope's tabulated quadrupole moment Q (Stone, IAEA, INDC(NDS)-0833, 2021). A site's number counts its element's sites in the structure's order."], "caution": "Some of these results are doubtful; see the notes after them.", "structure": {"cell": {"a": 9.559, "c": 12.192}, "sites": [["Mo", "6h", 0.1789, 0.5007, 0.25], ["Mo", "12i", 0.1646, 0.6467, 0.0615], ["Se", "4f", "1/3", "2/3", 0.6031], ["Se", "6h", 0.0099, 0.6414, 0.25], ["Se", "12i", 0.0389, 0.3368, 0.0783]], "relaxed_in": "r²SCAN", "starting_structure": "a measured one from the Crystallography Open Database"}, "values": {"sites": {"Mo1": {"Vzz_1e21_V_per_m2": -4.9, "asymmetry": 0.9, "Vzz_axis": "along c", "isotope": "95Mo", "quadrupole_coupling_size_MHz": 2.61, "highest_NQR_line_MHz": 0.701}, "Mo2": {"Vzz_1e21_V_per_m2": -4.46, "asymmetry": 0.24, "Vzz_axis": "towards a neighbouring Se", "isotope": "95Mo", "quadrupole_coupling_size_MHz": 2.37, "highest_NQR_line_MHz": 0.703}, "Se1": {"Vzz_1e21_V_per_m2": -4.19, "asymmetry": 0.0}, "Se2": {"Vzz_1e21_V_per_m2": -4.02, "asymmetry": 0.36}, "Se3": {"Vzz_1e21_V_per_m2": 11.5, "asymmetry": 0.71}}}, "ground_state": {"method": "r²SCAN", "program": "dft", "energy_above_hull_meV_per_atom": 52, "magnetic_order": "none"}, "notes_on_the_results": {"notes": ["By Löwdin's projections, Mo1's d orbitals hold 5.24 electrons, and dxy + dx²−y² − (dxz + dyz)/2 − dz² is +0.03, with z along the axis of Vzz; Mo2's d orbitals hold 5.17 electrons, and dxy + dx²−y² − (dxz + dyz)/2 − dz² is −0.13, with z along the axis of Vzz. These counts move charge from anions to cations, so they compare only between sites with like neighbours, and to about 0.03 electron. A positive imbalance makes Vzz more positive, but uneven p orbitals, which aren't counted, often outweigh it.", "At Se1, Se2 and Se3, a coarser mesh of k-points may change the gradient by up to a quarter, or by 0.04 × 10²¹ V/m² where it is small.", "Where the asymmetry is near 1, Vzz's sign and axis say little."]}, "run_times": {"this_property": ["r²SCAN single point with electric field gradients, 2 runs (40 atoms): 29 s (100 k-points) and 41 s (180 k-points) on 16 vCPUs (AMD EPYC).", "r²SCAN single point (40 atoms, 108 k-points): 54 s on 16 vCPUs (AMD EPYC).", "Together these used 33 vCPU-minutes."]}}